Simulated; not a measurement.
{"property": "capture of carriers at a defect's level", "host": "Hf₀.₅Zr₀.₅O₂ in hafnia's polar orthorhombic form, with Hf and Zr in alternate (001) planes", "formula": "HfZrO4", "space_group": "Pc", "defect": "Al on a site of Zr next to F on a site of O", "symbol": "Al_Zr–F_O", "level": "(+1/0)", "lies_on": "site 2 of O's 4 kinds (2 Hf and 1 Zr at a mean 2.11 Å in the crystal)", "method": "Every value is calculated by DFT, and not measured, in our plane-wave PAW DFT code. Each is under its method's name: the screened hybrid HSE06; DD-r²SCAN, which is r²SCAN with a share of 1/ε∞ = 0.205 of unscreened exact exchange; the middle-range hybrid HISS; or plain r²SCAN, whose gap is too narrow. The cell has 144 sites, on r²SCAN's lattice, with one mean-value k-point and smooth cutoffs centred on 510 eV (HSE06 and HISS) and 570 eV (DD-r²SCAN and r²SCAN). Each charge's start came from a search of many sites, shapes and spins in r²SCAN and HSE06, on an earlier build. HSE06 relaxed those starts. To find two states that a downhill path joins, one charge's structure is then given the other charge and relaxed. Each method relaxed both states at those spins, and followed each along the line through the minima, with closed shells kept unpolarised. Lower electronic states were searched for at both minima's structures, and not at the other points. The points take a looser SCF tolerance than the default, which moved a test's energy by under 0.2 meV. Where the carrier leaves its orbital on the defect, the difference of the two curves is extended as a straight line. Levels have Kumagai and Oba's correction (Phys. Rev. B 89, 195205), and count from that method's own band edges. The ions beyond the cell are added, as a second vibration that a point charge displaces, to the relaxation energies, Huang–Rhys factors, light, barriers and cross-sections. Cross-sections follow Alkauskas, Yan and Van de Walle (Phys. Rev. B 90, 075202), on each method's anharmonic curves. All take HSE06's electron–phonon coupling with the bands within 26 meV of the edge, uncorrected for the cell's charge, and a point charge's Sommerfeld factor at HSE06's harmonic mean mass. That analysis is by our own code. There is no spin–orbit coupling, dispersion term, vibrational entropy or narrowing of the gap by vibrations.", "lab_check": {"result": "This kind missed most of the marks that were set before it was compared with measurements. Only its levels passed. The figures are HSE06's, mostly for Si, Ge and GaN, and no gate oxide or silicon nitride was checked.", "levels": "Passed in HSE06 and DD-r²SCAN, and missed in the other two. 55 of 57 were found, and missed by 0.13 eV on average (10% of the gap), and by up to 0.67. DD-r²SCAN's missed by 0.13, HISS's by 0.18 and r²SCAN's by 0.28. Differences within a host missed by 0.14 eV, which is 90% of their mean size, though those over 0.2 eV had the right sign in 93% of pairs. The only three in oxides (Ga₂O₃ and ZnO) were all about 0.4 eV too shallow (34 to 71% of their depth). HSE06's gaps of GaN and AlN are 8% too narrow, and the other hybrids' 5 to 16% too wide. Oxides' gaps may be further off.", "relaxation_energies": "Missed. 20 were too large by 0.17 eV on average (53% of the measured mean), as an offset and not a factor, and the other hybrids' were larger still. In GaN about 0.07 eV of that comes from how the measured ones are defined. Changes within a host were good to 28%, and those over 0.1 eV had the right sign in 96% of pairs. Ten phonon energies were 37% too low, largely as they leave out the ions beyond the cell.", "light": "Missed. All 16 energies were too low, by 0.45 eV on average (17%; DD-r²SCAN's missed by 12% and HISS's by 11%) and by up to 1.3 in ZnO, though changes over 0.2 eV within a host all had the right sign. Ten widths in GaN were within 11% on average, but their order was unreliable.", "cross_sections": "Missed badly. 30 of 44 got a value. The 16 that release under three times their relaxation energy were off by a median factor of 10, and by up to 10⁵. The other 14 were off by a median factor of about 6,000, and by up to 10¹⁰ or more, nearly all too low, as were all 7 at attractive centres.", "barriers": "Missed. The cross-sections' own had a value for only 11, which missed by 0.02 eV on average, or as much as their size. Of the 16 classical barriers on the curves, 8 were under 0.1 eV, and the rest were 0.12 to 2.3 eV. So a high barrier or a small cross-section here doesn't show that the real capture is slow."}, "known_error": "A random sample, of 69 levels of 25 defects, was repeated in HSE06 in a cell about twice as large, at one k-point. In gaps over 2 eV the levels moved by 0.3% of the gap on average, the relaxation energies by 1.5% of their mean and the barriers by 5% of theirs. In narrower gaps those were 1.3%, 7% and 27%, the last mostly in a few cases. Cross-sections typically moved under twofold, but at worst by over 10⁵ (in Ge). By the later, fuller set of those repeats, about one in nine distances between the minima, and one in seven Huang–Rhys factors, moved by 10% or more. Searching 26 crossings in all coordinates changed their barriers by about 20% of their mean, and lowered 5 by over 0.1 eV. In a small cell, VASP's HSE06 repeated 172 sums of the two relaxation energies to 0.3% of their mean in the wider gaps, and to 0.5% in the narrower. In one more it ended in another electronic state, and was 55% higher. A barrier that rests on an extended curve is rough. Searching 61 defects again, with three times the random moves, found a lower state at 7 of their 183 stable charges (4%).", "definitions": "Q is the mass-weighted distance along the straight line from the higher charge's minimum (x = 0) to the lower's (x = 1). A charge's relaxation energy is its energy at the other's structure above its own minimum. Its phonon energy is from the cell's curvature along Q about that minimum, and its Huang–Rhys factor counts the phonons in its relaxation. A barrier on the curves is the least classical energy at which the two states meet, with the carrier at its band's edge. Tunnelling or a crossing off the line can make a real activation energy far lower, and a repulsive centre's field adds to it. Marcus's is (released − λ)²/4λ, for the mean relaxation energy λ, where the two are within twofold. A capture is inverted if it releases more than the final charge's relaxation energy. Light's energies are vertical ones, between the level and that band's edge. They're given where they lie in the gap and both charges keep the carrier on the defect, and don't show that it glows. A width is at half height, for a Gaussian. It takes one vibration along the line for all those in the cell, and so is narrower than they would give wherever soft and stiff ones both take part. A cross-section is for direct capture by many phonons alone, into one final structure, and is the coefficient over √(3kT/m), with the density-of-states mass. It leaves out capture through excited or hydrogen-like states, other vibrations, Auger capture and light, so a real one can be far larger. The carrier is taken to be in its band, though many oxides trap holes by themselves. A host's atom between the sites, with an empty site beside it, has sometimes just swung aside by about 1 Å, with its bonds whole. A small v is a vacancy.", "notes_with_values_in_HSE06_unless_they_name_another_method": ["In this host HSE06 traps a hole with no defect, about 0.35 eV from its band's edge. So a defect binds one only by as much as its level is deeper than that.", "Some of these results are doubtful; see the notes after them."], "band_gap_eV": {"HSE06": 5.62, "DD-r²SCAN": 6.33, "HISS": 6.49, "r²SCAN": 4.47}, "level_above_valence_band_eV": {"HSE06": 0.98, "DD-r²SCAN": 1.39, "HISS": 1.51, "r²SCAN": 0.32}, "distance_between_the_minima_u½Å": {"HSE06": 3.3, "DD-r²SCAN": 3.4, "HISS": 3.47, "r²SCAN": 2.96}, "longest_move_of_an_atom_Å": {"HSE06": 0.26, "DD-r²SCAN": 0.22, "HISS": 0.23, "r²SCAN": 0.21}, "part_of_each_relaxation_energy_from_ions_beyond_the_cell_eV": 0.29, "states": [{"charge": 1, "net_spin_μB": 1, "structure_in_HSE06": "One Al lies on a 7-fold site of Zr, with 5 O at 1.87 to 1.97 Å and 1 F at 2.28 Å. One F lies on a 3-fold site of O, with 2 Hf at 2.11 to 2.26 Å, 1 Al at 2.28 Å and 4 O at 2.47 to 2.70 Å. Those two atoms are 2.28 Å apart.", "relaxation_is_a_rough_one_from_an_extended_curve_in": "HSE06 and r²SCAN", "relaxation_energy_eV": {"HSE06": 1.34, "DD-r²SCAN": 1.4, "HISS": 1.59, "r²SCAN": 1.09}, "phonon_energy_meV": {"HSE06": 29, "DD-r²SCAN": 29, "HISS": 30, "r²SCAN": 28}, "Huang_Rhys_factor": {"HSE06": 40.0, "DD-r²SCAN": 42.0, "HISS": 47.0, "r²SCAN": 32.0}}, {"charge": 0, "net_spin_μB": 0, "structure_in_HSE06": "One Al lies on a 7-fold site of Zr, with 5 O at 1.90 to 2.08 Å and 1 F at 2.14 Å. One F lies on a 3-fold site of O, with 2 Hf at 2.13 to 2.31 Å, 1 Al at 2.14 Å and 6 O at 2.45 to 2.74 Å. Those two atoms are 2.14 Å apart.", "relaxation_energy_eV": {"HSE06": 1.69, "DD-r²SCAN": 1.66, "HISS": 1.7, "r²SCAN": 1.45}, "phonon_energy_meV": {"HSE06": 36, "DD-r²SCAN": 34, "HISS": 34, "r²SCAN": 35}, "Huang_Rhys_factor": {"HSE06": 43.0, "DD-r²SCAN": 44.0, "HISS": 45.0, "r²SCAN": 36.0}}], "electron_capture": {"reaction": "Al_Zr–F_O(+1) + e⁻ → Al_Zr–F_O(0)", "centre": "attractive", "energy_released_eV": {"HSE06": 4.64, "DD-r²SCAN": 4.94, "HISS": 4.98, "r²SCAN": 4.15}, "Marcus's_barrier_eV": {"HSE06": 1.61, "DD-r²SCAN": 1.91, "HISS": 1.7, "r²SCAN": 1.63}, "emitted_light_eV": {"HSE06": 2.95, "DD-r²SCAN": 3.28, "HISS": 3.28, "r²SCAN": 2.7}, "its_width_at_0_K_eV": {"HSE06": 0.62, "DD-r²SCAN": 0.6, "HISS": 0.6, "r²SCAN": 0.61}, "doubts_on_the_cross_section": "An attractive centre often captures much faster through its hydrogen-like states.", "direct_multiphonon_cross_section_at_300_K_cm²": {"HSE06": "under 1e-24", "DD-r²SCAN": "under 1e-24", "HISS": "under 1e-24", "r²SCAN": "under 1e-24"}, "in_HSE06": {"coupling_eV_per_u½Å": 0.0059, "coupling_taken_at": "Al_Zr–F_O(+1)", "Sommerfeld_factor_at_300_K": 9.2}}, "hole_capture": {"reaction": "Al_Zr–F_O(0) + h⁺ → Al_Zr–F_O(+1)", "centre": "neutral", "energy_released_eV": {"HSE06": 0.98, "DD-r²SCAN": 1.39, "HISS": 1.51, "r²SCAN": 0.32}, "barrier_rests_on_an_extended_curve_in": "HSE06 and r²SCAN", "barrier_on_the_curves_eV": {"HSE06": 0.03, "DD-r²SCAN": 0.0, "HISS": 0.0}, "Marcus's_barrier_eV": {"HSE06": 0.05, "DD-r²SCAN": 0.0, "HISS": 0.0, "r²SCAN": 0.18}, "absorbed_light_that_frees_the_carrier_eV": {"HSE06": 2.67, "DD-r²SCAN": 3.05, "HISS": 3.21, "r²SCAN": 1.77}, "doubts_on_the_cross_section": "A value over 1.7e-14 cm² passes what s-wave scattering allows at 300 K, so it only shows that the capture is very fast.", "direct_multiphonon_cross_section_at_300_K_cm²": {"HSE06": 1.2e-14, "DD-r²SCAN": 3.9e-14, "HISS": 3.3e-14, "r²SCAN": 9.6e-17}, "its_range_among_the_hybrids_in_decades": 0.5, "in_HSE06": {"coupling_eV_per_u½Å": 0.032, "coupling_taken_at": "Al_Zr–F_O(+1)", "Sommerfeld_factor_at_300_K": 1.0, "coefficient_at_300_K_cm³_per_s": 8.9e-08, "cross_section_cm²": {"150 K": 1.5e-14, "450 K": 1e-14}, "its_activation_energy_near_300_K_eV": -0.01}}, "agreement_between_methods": {"the_level_lies": {"in the gap's lower half": "HSE06, DD-r²SCAN, HISS and r²SCAN"}, "the_lower_barrier_on_the_curves_is": {"the hole's": "HSE06, DD-r²SCAN, HISS and r²SCAN"}, "the_electron's_capture_is": {"inverted": "HSE06, DD-r²SCAN, HISS and r²SCAN"}, "the_hole's_capture_is": {"not inverted": "HSE06, DD-r²SCAN, HISS and r²SCAN"}, "range_of_λ_among_the_hybrids_as_percent_of_its_mean": 8}, "atoms_in_HSE06": {"orbital_that_takes_the_carrier": "By Löwdin's projections at x = 0.5 and one k-point, which can make like atoms differ, it has 60% on O2 (mostly p) and 21% on O5 (mostly p), and 3% on the half of the atoms that is furthest from the defect.", "bonds_and_near_distances_that_change_most_Å_from_+1_to_0": ["Zr1–O2 2.594 → 2.194", "O2–O5 2.27 → 2.59", "Hf3–O2 2.310 → 2.153", "O4–Al1 1.929 → 2.080", "Al1–F1 2.279 → 2.135", "Hf3–O12 2.222 → 2.346", "Zr1–O11 2.047 → 2.157"], "columns": "atom | place at x = 0, in Å from the defect's middle | move to x = 1, in Å | moments at x = 0 and 1, in μB | Bader charges likewise", "nearest_atoms": ["Al1 | 0.18 0.62 -0.94 | 0.04 -0.20 -0.04 | 0.01 0.00 | 2.59 2.59", "F1 | -0.18 -0.62 0.94 | 0.01 -0.02 -0.10 | 0.00 0.00 | -0.84 -0.86", "O1 | -0.58 1.75 -2.22 | 0.06 -0.08 0.00 | 0.00 0.00 | -1.49 -1.49", "O2 | 1.00 -0.91 -1.71 | 0.19 -0.17 0.03 | 0.67 0.00 | -1.02 -1.48", "O3 | 1.57 1.37 0.12 | 0.02 -0.05 -0.01 | 0.00 0.00 | -1.48 -1.48", "O4 | -0.94 1.63 0.26 | 0.00 -0.01 0.00 | 0.00 0.00 | -1.47 -1.44", "O5 | -1.25 -0.57 -1.60 | -0.10 0.01 -0.03 | 0.23 0.00 | -1.31 -1.44", "Hf1 | 0.75 -2.39 1.61 | -0.01 -0.01 0.00 | 0.00 0.00 | 2.80 2.79", "Hf2 | -2.04 0.46 1.61 | 0.00 0.01 -0.01 | 0.00 0.00 | 2.79 2.78", "O6 | 2.09 1.58 -2.40 | 0.04 0.01 -0.01 | 0.01 0.00 | -1.35 -1.35", "O7 | 2.38 -1.29 0.83 | 0.01 0.00 0.03 | 0.00 0.00 | -1.37 -1.36", "O9 | -1.42 -0.59 3.34 | 0.01 -0.01 -0.04 | 0.00 0.00 | -1.36 -1.37", "O10 | 3.76 -0.59 -1.74 | 0.12 0.01 -0.01 | 0.03 0.00 | -1.35 -1.36", "Hf3 | 0.66 -2.25 -3.55 | 0.04 0.06 0.11 | 0.00 0.00 | 2.79 2.78", "Zr1 | 3.06 -2.27 -0.91 | -0.11 0.10 -0.05 | 0.01 0.00 | 2.73 2.74", "O11 | 4.38 -3.28 0.28 | -0.02 0.03 -0.02 | 0.00 0.00 | -1.37 -1.39", "O12 | -0.90 -3.27 -4.77 | -0.01 -0.01 0.00 | 0.00 0.00 | -1.39 -1.39"]}, "curves_in_HSE06": {"columns": "x | Q in u½Å | the cell's energy in eV above its own minimum, of Al_Zr–F_O(+1) | of Al_Zr–F_O(0). Brackets mark a point that the curve leaves out, as one charge's electrons are changing their state there or before it, and a dash one that wasn't obtained.", "points": ["-1.44 | -4.76 | 2.616 | (7.544)", "-0.72 | -2.39 | 0.613 | 3.946", "-0.36 | -1.19 | 0.148 | 2.517", "0.00 | 0.00 | 0.000 | 1.402", "0.25 | 0.82 | 0.067 | 0.812", "0.50 | 1.65 | 0.265 | 0.374", "0.75 | 2.47 | 0.584 | 0.098", "1.00 | 3.30 | (0.986) | 0.000", "1.30 | 4.30 | (1.217) | 0.163", "1.57 | 5.18 | – | 0.631", "1.83 | 6.02 | – | 1.440", "2.07 | 6.82 | – | 2.650"]}, "host_crystal": {"primitive_cell_Å": ["0.0000 5.0511 0.0000", "-0.0077 0.0000 5.0781", "5.2654 0.0000 -0.0080"], "supercell_matrix": [[-2, 1, -1], [1, -2, -1], [-1, -2, 1]], "nearest_image_Å": 12.5, "means_over_directions_in_r²SCAN": {"optical_permittivity": 4.88, "static_permittivity": 23.6, "mean_longitudinal_optical_phonon_meV": 83}, "masses_of_one_band_and_valley_in_HSE06": {"electron": {"density_of_states": 1.8, "harmonic_mean": 1.8}, "hole": {"density_of_states": 2.5, "harmonic_mean": 1.7}}}, "notes_on_the_results": {"notes_with_values_in_HSE06_unless_they_name_another_method": ["The search for starts, in HSE06 or r²SCAN, met a state well under its own lowest Al_Zr–F_O(+1), at this charge or another, in which the host had rearranged further or another defect had formed. That state wasn't taken as a start.", "This Al_Zr–F_O(0) lies 0.32 eV above the lowest that was found at that charge, which lies on site 1 of O's 4 kinds (1 Hf and 2 Zr at a mean 2.11 Å in the crystal). The level between the two charges' lowest states, which needs a change of site, is at 0.66 eV from the valence band's edge."]}, "run_times": ["HSE06 relaxation and search for lower electronic states in our DFT code, 4 runs (144 atoms): 30 to 55 s each on one H100.", "HSE06 in our DFT code: both charges' relaxations, the points of both curves, and the searches for lower electronic states (144 atoms): 214 s on one H100.", "HSE06 relaxation of the perfect supercell, and band edges in the primitive cell, in our DFT code (144 atoms): 24 s on one H200.", "HSE06 electron–phonon couplings with the band edges in our DFT code (144 atoms): 145 s on one H100.", "DD-r²SCAN in our DFT code: both charges' relaxations, the points of both curves, and the searches for lower electronic states (144 atoms): 298 s on one H100.", "DD-r²SCAN relaxation of the perfect supercell, and band edges in the primitive cell, in our DFT code (144 atoms): 31 s on one H200.", "HISS in our DFT code: both charges' relaxations, the points of both curves, and the searches for lower electronic states (144 atoms): 305 s on one H100.", "HISS relaxation of the perfect supercell, and band edges in the primitive cell, in our DFT code (144 atoms): 34 s on one H200.", "r²SCAN in our DFT code: both charges' relaxations, the points of both curves, and the searches for lower electronic states (144 atoms): 1,108 s on 32 vCPUs (Intel Xeon 6975P-C).", "r²SCAN relaxation of the perfect supercell, and band edges in the primitive cell, in our DFT code (144 atoms): 30 s on 32 vCPUs (AMD EPYC)."]}